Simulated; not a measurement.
{"formula": "Sc2Ti2O7", "space_group": "C2/m", "property": "quasiparticle band gap", "method": {"name": "G₀W₀ from r²SCAN with the DFT code's correction for the incomplete basis, without phonons or spin–orbit coupling", "program": "The DFT code, with the basis correction from", "known_error": "In our tests on 28 compounds of Ti, V or Cr, G₀W₀ from r²SCAN with the basis correction and the self-energy's diagonal alone missed 9 measured band gaps by 0.3 eV on average (by 6% in the median) and by 0.9 at worst, and was too wide in 7 and too narrow in 2. It lay from 0.27 eV below to 2.61 eV above the 19 measured optical gaps, which excitons can lower, and differed from them by 32% in the median. Spin–orbit coupling was included in 24 of those tests."}, "notes": ["Excitons absorb light below this gap: by some tens of meV in a covalent semiconductor, by up to several tenths of an eV in an oxide, and by 1 to 4 eV where molecular ions or separate groups, such as NO₂⁻ or VO₄³⁻, hold them.", "Coordinates of k are in the reciprocal axes of the conventional cell."], "structure": {"cell": {"a": 6.364, "b": 8.892, "c": 5.171, "beta": 100.38}, "sites": [["Sc", "4g", 0, 0.3126, 0], ["Ti", "4i", 0.2542, 0, 0.395], ["O", "2c", 0, 0, 0.5], ["O", "4i", 0.4318, 0, 0.7315], ["O", "8j", 0.2288, 0.1724, 0.1996]], "relaxed_in": "r²SCAN", "starting_structure": "a calculated one from the Materials Project"}, "values": {"band_gap_eV": 5.78, "gap_type": "indirect", "valence_top_at": "zone-boundary point k = (0, 1, 0.5)", "conduction_bottom_at": "zone-boundary point k = (0, 0, 0.5)", "least_direct_gap_eV": 5.88, "least_direct_gap_at": "zone-boundary point k = (0, 1, 0.5)", "numerical_error_eV": 0.26, "quasiparticle_weight_at_valence_top": 0.75, "quasiparticle_weight_at_conduction_bottom": 0.75, "gap_between_the_same_states_in_r²SCAN_eV": 4.22, "gap_between_the_same_states_with_bare_exchange_eV": null}, "ground_state": {"method": "r²SCAN", "program": "dft", "energy_above_hull_meV_per_atom": 10, "band_gap_eV": 4.19, "magnetic_order": "none"}, "notes_on_the_results": {"notes": ["On 36 k-points, with the screening and the empty bands cut off at 100 eV, G₀W₀'s gap is an unconverged 5.95 eV between the final edge states. Extrapolating the mesh, from 24 and 36 points, changes that by −0.07 eV. The DFT code's own correction for the incomplete basis, taken from two further runs on that finer mesh, one without it and one with it and with the program's own choice of bands and screening cutoff, changes it by −0.10 eV. An edge lies between the mesh's points, where the correction is interpolated. The numerical error is about ±0.26 eV, mostly from the basis. The basis's share of that error isn't measured for this crystal, but is taken as 40% of the correction, and at least 0.25 eV.", "An edge lies at a k-point that only the coarser mesh has, so the gap with bare exchange isn't given.", "The compact d levels of Ti converge very slowly with the basis in GW, so where they form a band edge, the gap rests on the DFT code's correction for that basis, and may be off by a few tenths of an eV. Its accuracy isn't established for Ti, where the error may be larger.", "As is usual, this G₀W₀ takes only the self-energy's diagonal, and linearises the quasiparticle equation. The weights Z are from the runs without the basis correction.", "The DFT code gives the quasiparticle levels and their correction for the basis, and our own scripts extrapolate them in k-points and interpolate them onto a denser mesh of k-points."]}, "run_times": {"this_property": ["G₀W₀@r²SCAN quasiparticle energies with their ground state, 2 runs (11 atoms, 371 bands, 100 eV screening cutoff): 32 s (24 k-points) and 45 s (36 k-points) on 4 vCPUs (AMD EPYC).", "r²SCAN single point with band energies (11 atoms, 75 k-points, bands at 18 k-points): 3 s on 4 vCPUs (AMD EPYC 9R45).", "G₀W₀@r²SCAN quasiparticle energies without the basis correction, with their ground state (11 atoms, 36 k-points, 371 bands, 100 eV screening cutoff): 53 s on 4 vCPUs (Intel Xeon).", "G₀W₀@r²SCAN quasiparticle energies with the basis correction, with their ground state (11 atoms, 36 k-points, 277 bands, 101 eV screening cutoff): 48 s on 4 vCPUs (Intel Xeon).", "Together these used 12 vCPU-minutes."]}}